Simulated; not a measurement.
{"formula": "MnWO4", "space_group": "P2/c", "property": "the electronic and static permittivities, Born charges and optical vibrations at Γ", "method": {"name": "the dielectric response, starting from the crystal as relaxed in RPBE", "program": "our DFT code", "run_in": "RPBE", "as_run": ["Our DFT code calculated the response to a field and the vibrations at Γ by perturbation theory in RPBE, for the relaxed crystal, in its magnetic order. The k-mesh may be coarse for the vibrations. It wasn't refined further, since a small error in their forces would change the static permittivity by under 4%."], "by_quantity": ["birefringence: RPBE, of the electrons alone, at long wavelengths; in size", "refractive index: RPBE, of the electrons alone, at long wavelengths"], "in_general": "Perturbation theory gives the electronic permittivity and, except in most magnets, the Born charges. Where it can't take the ground state's functional, another stands in. Harmonic vibrations give the ions' part. Against measurements, r²SCAN's electronic permittivity was typically 5% off (HSE06's 2%), at worst 31% high or 66% low, and the top frequency 3%. Across 120 crystals, r²SCAN's static permittivity was typically 4% off below 20, and 21% above. Our DFT code gives the electrons' response and force constants. A repeat uses VASP. Our own scripts take slopes where runs give only forces or Berry phases, impose symmetry and sum rules, find the modes, and apply Gonze and Lee's formulas."}, "values": {"electronic_permittivity": 6.44, "static_permittivity": 21.2, "refractive_index": 2.537, "birefringence": 0.313, "lowest_optical_vibration_at_Γ_in_cm⁻¹": 70, "highest_vibration_at_Γ_without_the_longitudinal_shift_in_cm⁻¹": 799, "highest_vibration_at_Γ_with_the_longitudinal_shift_in_cm⁻¹": 806}, "structure": {"cell": {"a": 4.869, "b": 5.933, "c": 5.046, "beta": 91.32}, "sites": [["Mn", "2e", 0, 0.1842, 0.25], ["W", "2f", 0.5, 0.6774, 0.25], ["O", "4g", 0.2481, 0.1328, 0.6013], ["O", "4g", 0.2892, 0.3946, 0.0582]], "relaxed_in": "RPBE", "starting_structure": "a measured one from the Crystallography Open Database"}, "notes_on_the_results": {"notes": ["Our DFT code calculated the response to a field and the vibrations at Γ by perturbation theory in RPBE, for the relaxed crystal, in its magnetic order. The k-mesh may be coarse for the vibrations. It wasn't refined further, since a small error in their forces would change the static permittivity by under 4%.", "Electronic permittivity ε∞, with the ions held: 5.62 along b, and from 6.50 to 7.20 in the plane of a and c, with a mean of 6.44. Well below the gap and above the vibrations, the mean gives a refractive index of 2.537, and the birefringence is 0.313.", "Born charges in e, as means over directions: Mn +2.89 (principal values +2.61, +2.70 and +3.37), W +6.20 (principal values +5.45, +5.60 and +7.56), O1 −2.13 (principal values −4.09, −1.41 and −0.91), O2 −2.41 (principal values −3.95, −2.35 and −0.95).", "Static permittivity, with the ions free and the cell held: 17.8 along b, and from 21.4 to 24.5 in the plane of a and c, with a mean of 21.2. Of the 14.8 that the ions add to the mean, 3.92 comes from the vibration at 230 cm⁻¹ (kinetic energy 85% O and 11% W), 2.40 from that at 134 cm⁻¹ (81% Mn and 12% W) and 2.27 from that at 137 cm⁻¹ (47% Mn and 45% O). The polar vibrations' mean frequency, weighted by what each adds and taken over inverse squares, is 190 cm⁻¹.", "Optical vibrations at Γ, without the longitudinal shift, run from 70 to 799 cm⁻¹, and number 33. The lowest one's kinetic energy is 78% W and 14% Mn, and the highest one's 96% O. With the field that a long polar wave brings, the highest frequency in any direction is 806 cm⁻¹."]}, "run_times": {"this_calculation": ["Our DFT code, RPBE DFPT Γ-point phonons, permittivity and Born charges with their ground state (48 atoms, 30 k-points, 48-point k-mesh for the field's response in a reduced basis, spin-polarised): 2.5 h on 32 vCPUs (Intel Xeon)."]}}